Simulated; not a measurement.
{"formula": "W5NiIr6", "space_group": "Immm", "property": "orbital make-up of the electronic states", "method": {"name": "r²SCAN, with Löwdin's projections of the states", "program": "our DFT code", "known_error": "In our tests on 61 crystals, our DFT code and VASP agreed within 0.05 eV on a centre and 1 point on a share nine times in ten, but another choice of orbitals often changes a share by 10 to 60% of itself, and typically moves a centre by 0.1 eV, or by 0.3 for an early metal's d and 0.7 for a metal's p."}, "notes": ["Our DFT code projects the states on free atoms' orbitals, made orthogonal by Löwdin's method, and our own script averages over energy, so counts and shares are approximate.", "A shell's centre is the mean energy of the middle 80% of its filled states, over all its element's atoms, and its marks are the means around their 10% and 90% points. Its count includes its share of the bonds, so a formally empty shell has one too.", "Energies are from the Fermi level, and states are counted down to −12 eV, or −17 for W 5d. A shell may have gaps between its marks, so its centre is a mean and needn't be a level. Weight in a distant band can pull a mark far out, and the centre too.", "Densities of states are of both spins, and are converged to about 5%, except beside narrow peaks and in dips. Those at the Fermi level are averaged over about 0.1 eV, so beside a steep edge they take in its tail.", "The rest of the states lies in shells that aren't named, such as most elements' outer s, or in no orbital, as between the atoms. Most metals' empty p shells aren't projected on, so their neighbours' counts and shares take in part of that weight.", "These states are calculated without spin–orbit coupling, which would split Ir 5d and W 5d."], "structure": {"cell": {"a": 3.894, "b": 7.688, "c": 11.645}, "sites": [["W", "2a", 0, 0, 0], ["W", "4i", 0, 0, 0.3341], ["W", "4j", 0.5, 0, 0.1665], ["Ni", "2d", 0.5, 0, 0.5], ["Ir", "4h", 0, 0.2452, 0.5], ["Ir", "8l", 0, 0.2506, 0.1668]], "relaxed_in": "r²SCAN", "starting_structure": "a calculated one from the Alexandria database"}, "values": {"filled_shells": {"W 5d": {"electrons_per_atom": 4.9, "centre_eV": -3.46, "lower_mark_eV": -6.5, "upper_mark_eV": -0.8}, "Ni 3d": {"electrons_per_atom": 8.8, "centre_eV": -2.05, "lower_mark_eV": -4.0, "upper_mark_eV": -0.7}, "Ir 5d": {"electrons_per_atom": 7.9, "centre_eV": -3.79, "lower_mark_eV": -6.3, "upper_mark_eV": -1.2}}, "states_at_the_fermi_level_per_eV_per_atom": 0.53, "mean_states_per_eV_per_atom_in_ranges_from_the_fermi_level": {"−1.5 to 0 eV": 0.86, "−0.3 to 0 eV": 0.58, "0 to 0.3 eV": 0.58, "0 to 1.5 eV": 0.7}, "shares_at_the_fermi_level_percent": {"W 5d": 42, "Ir 5d": 35, "Ni 3d": 14, "the rest": 9}, "states_at_the_fermi_level_per_eV_per_atom_of_its_element": {"W 5d": 0.54, "Ni 3d": 0.91, "Ir 5d": 0.36}}, "ground_state": {"method": "r²SCAN", "program": "our DFT code", "energy_above_hull_meV_per_atom": 71, "magnetic_order": "none"}, "notes_on_the_results": {"notes": ["Within 1.5 eV of the Fermi level the density of states, per eV and atom and averaged over about 0.1 eV, is highest (1.22) at −1.40 eV. Within 1.5 eV of the Fermi level it is lowest (0.53) at the Fermi level."]}, "run_times": {"this_property": ["Our DFT code, r²SCAN single point with density of states (12 atoms, 10×10×10 k-mesh, 19×19×19 k-mesh for the density of states): 2.5 min on 16 vCPUs (Intel Xeon)."]}}